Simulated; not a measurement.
{"formula": "Ti6IrZn5", "space_group": "Cmmm", "property": "optical response and colour of a metal", "method": {"name": "r²SCAN", "program": "dft", "known_error": "In our tests on 21 metals, its reflectance near 633 nm missed the measured one by 4 percentage points in the median, but by 19 to 28 in copper, TiN and AuAl₂, and in an earlier test by 38 in VN."}, "notes": ["The spectrum is that of independent particles, without local fields or spin–orbit coupling. The free electrons' damping isn't calculated, but taken as 0.1 eV. The transitions between bands are smeared by 0.1 eV, and their lifetimes, which would smooth peaks and dips, are left out.", "A reflectance is a flat surface's at normal incidence, and the colour is that of its mirror reflection in daylight. They and ε are means over polarisations. The film is free-standing and has that mean ε, and the sunlight is AM1.5G. The sphere is far smaller than the wavelength, and a value for a range is a mean over photon energy.", "The lowest plasmon is taken as the first energy at which ε₁ rises through zero with an ε₂ under 2, or under 5 if that zero is sharp. The strongest peak of energy loss can lie far higher. Over 8 eV ε₁ often grazes zero, so the plasmon can be many eV wide, and another zero could have counted. Its energy hasn't been tested against measurement."], "values": {"unscreened_plasma_energy_of_free_electrons_eV": 2.12, "least_unscreened_plasma_energy_over_polarisations_eV": 1.9, "polarisation_of_plasmon_and_onset": "along a", "lowest_plasmon_eV": 15.5, "interband_onset_eV": null, "reflectance_percent": {"450 nm": 50, "550 nm": 55, "633 nm": 58, "650 nm": 59}, "permittivity_at_633_nm": {"ε1": -2.1, "ε2": 24}, "interband_ε2": {"0.5 eV": 39, "0.75 eV": 42, "1 eV": 38, "1.25 eV": 34, "1.5 eV": 35, "2 eV": 23, "3 eV": 12, "5 eV": 7.5}, "plasmonic_quality_−ε1/ε2_at_633_nm": 0.09, "colour_CIELAB": {"L*": 79, "a*": -1, "b*": 5, "C*": 5}, "sunlight_absorbed_by_an_opaque_piece_percent": 43, "daylight_through_a_10_nm_film_percent": 22, "width_of_hyperbolic_range_eV": 0.0, "absorption_of_a_small_sphere_in_water_um2_per_um3": {"400 to 700 nm": 16, "700 to 1350 nm": 3.8}, "mean_interband_ε2_from_800_to_2500_nm": 38}, "structure": {"cell": {"a": 4.385, "b": 13.172, "c": 6.278}, "sites": [["Ti", "4k", 0, 0, 0.2508], ["Ti", "8n", 0, 0.3349, 0.248], ["Ir", "2b", 0.5, 0, 0], ["Zn", "2c", 0.5, 0, 0.5], ["Zn", "4i", 0, 0.1671, 0], ["Zn", "4j", 0, 0.1698, 0.5]], "relaxed_in": "r²SCAN", "starting_structure": "a calculated one from the Alexandria database"}, "ground_state": {"method": "r²SCAN", "program": "dft", "energy_above_hull_meV_per_atom": 44, "magnetic_order": "none"}, "notes_on_the_results": {"notes": ["The free electrons' plasma energy is 2.12 eV (2.5 along a, 2.0 along b and 1.9 along c). The plasmon is given for light polarised along a, where the crystal conducts best. That polarisation's ε₁ first rises through zero at 0.37 eV, but with an ε₂ of 49 that is too damped to count as a plasmon. The lowest zero that is sharp, or has little loss, is the plasmon at 15.50 eV.", "Up to 8 eV, the mean ε₂ of the transitions between bands has local peaks of 9.4 at 5.6 eV and 13 at 7.0 eV. For light polarised along a, the ε₂ of the transitions between bands is already over 1 at 0.3 eV, the lowest energy that is looked at, so no onset is given. A clear window, in which it stays under 1 just above the plasmon, is looked for only where the plasmon lies under 5 eV.", "The absorption of a small sphere of it in water has no strong, clear peak between 0.5 and 5 eV, but rises to 49 μm² per μm³ by 5 eV. The sphere's plasmon needs ε₁ near −3.5 and a small ε₂.", "From 4.02 eV to 4.39 eV, ε₁ is negative for one polarisation and positive for another, and that is the widest of several such stretches. But to count as hyperbolic it has to be larger in size than ε₂ in both, and no such range is 0.05 eV wide. Within that stretch it comes nearest at 4.24 eV, where ε is 0.01 + 7.8i along a, −0.62 + 8.8i along b and 0.69 + 8.1i along c."]}, "run_times": {"this_property": ["r²SCAN single point with independent-particle optics (12 atoms, 320 k-points, 80-point k-mesh for the optics, 167 bands, k·p interpolation between the k-points): 1.9 min on 4 vCPUs (AMD EPYC)."]}}